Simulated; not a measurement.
{"formula": "C12H12Cl3N2Sb", "space_group": "P-1", "property": "refractive index and optical absorption", "method": {"name": "r²SCAN+rVV10 by independent particles, moved to HSE06's gap, without excitons, local fields, phonons or spin–orbit coupling", "program": "dft", "known_error": "In our tests on 54 crystals with direct gaps over 1.2 eV, it missed the refractive index measured below the gap by 3% on average, while Abbe numbers were about a quarter too high, and absorption near the edge was often only half the measured."}, "notes": ["Local fields would lower the index and the absorption most for light polarised perpendicular to its chains. If p, d or f levels of Sb form a band edge, spin–orbit coupling mixes them, which can brighten a weak or forbidden transition, though not one that parity forbids, and can shrink the spread between polarisations.", "The onsets share the error of HSE06's gap. In our tests on 150 semiconductors to which it gave 1 to 4 eV, HSE06 missed the measured gap by 0.3 eV on average, and was up to about 1 eV too narrow in ionic ones.", "Coordinates of k are in the reciprocal axes of the conventional cell.", "The remaining notes are on the crystal's structure and ground state.", "The gap in r²SCAN+rVV10 is typically 20 to 30% too narrow, by our tests."], "values": {"refractive_index_at_long_wavelengths": 1.85, "electronic_permittivity": 3.43, "refractive_index_at_589_nm": 1.9, "refractive_index_at_589_nm_by_polarisation": {"at 20° from c": 1.75, "nearly perpendicular to the bc plane": 1.97, "along b": 1.99}, "birefringence_at_long_wavelengths": 0.219, "birefringence_at_589_nm": 0.243, "abbe_number": 22, "onset_of_direct_absorption_at_1_per_μm_eV": 3.93, "onset_above_band_gap_eV": 0.25, "onset_of_direct_absorption_at_10_per_μm_eV": 4.87, "direct_absorption_at_589_nm_per_μm": 0, "efficiency_of_an_ideal_solar_cell_0.5_μm_thick_by_direct_absorption_percent": 0.3}, "structure": {"cell": {"a": 8.856, "b": 9.083, "c": 9.607, "alpha": 73.62, "beta": 74.04, "gamma": 76.96}, "sites": [["N", "2i", 0.0823, 0.0746, 0.2368], ["N", "2i", 0.2882, 0.2445, 0.7533], ["H", "2i", 0.0619, 0.4329, 0.2785], ["H", "2i", 0.1062, 0.7656, 0.6884], ["H", "2i", 0.1089, 0.3698, 0.8829], ["H", "2i", 0.2665, 0.5769, 0.8512], ["H", "2i", 0.2832, 0.9257, 0.1628], ["H", "2i", 0.3218, 0.419, 0.4012], ["H", "2i", 0.3186, 0.5247, 0.1294], ["H", "2i", 0.3454, 0.6735, 0.4157], ["H", "2i", 0.4685, 0.1125, 0.123], ["H", "2i", 0.4985, 0.2904, 0.3492], ["H", "2i", 0.4799, 0.1322, 0.624], ["H", "2i", 0.4903, 0.3859, 0.0854], ["C", "2i", 0.0212, 0.2132, 0.2689], ["C", "2i", 0.1153, 0.3229, 0.2491], ["C", "2i", 0.2305, 0.3655, 0.8167], ["C", "2i", 0.2401, 0.0395, 0.1868], ["C", "2i", 0.2788, 0.2903, 0.1937], ["C", "2i", 0.3184, 0.4802, 0.7987], ["C", "2i", 0.3414, 0.1439, 0.1643], ["C", "2i", 0.3821, 0.4086, 0.1692], ["C", "2i", 0.429, 0.4046, 0.3135], ["C", "2i", 0.438, 0.2319, 0.6732], ["C", "2i", 0.4661, 0.6584, 0.3496], ["C", "2i", 0.4737, 0.471, 0.7115], ["Sb", "2i", 0.0836, 0.0838, 0.783], ["Cl", "2i", 0.0477, 0.6914, 0.3826], ["Cl", "2i", 0.22, 0.814, 0.9548], ["Cl", "2i", 0.2635, 1.0027, 0.5698]], "relaxed_in": "r²SCAN+rVV10", "starting_structure": "a measured one from the Crystallography Open Database"}, "ground_state": {"method": "r²SCAN+rVV10", "program": "dft", "energy_above_hull_meV_per_atom": 190, "magnetic_order": "none"}, "notes_on_the_results": {"notes": ["Every transition is moved up by 0.80 eV, which makes the least direct gap 3.68 eV, as in HSE06. That is also its band gap.", "The transition across r²SCAN+rVV10's least direct gap, at the zone-boundary point k = (0.5, 0.5, 0), is weak: its Kane energy 2|p|²/m is 0.09 eV, as a mean over polarisations. The first transition at that point whose mean Kane energy is 1 eV or more lies 1.50 eV higher.", "Some polarisation reaches 1 per μm at 3.71 eV, and at 4.24 eV all of them do, a spread of 0.52 eV. The first polarisation lies at 43° from b and the last at 32° from c, 79° apart.", "Up to 11 eV, the mean ε₂, smoothed, has a peak of 6.8 at 5.8 eV."]}, "run_times": {"this_property": ["HSE06 single point with band energies (60 atoms, 12 k-points, bands at 4 k-points): 42 s on 32 vCPUs (AMD EPYC).", "r²SCAN+rVV10 single point with independent-particle optics, 2 runs (60 atoms, 36 k-points): 42 s (1 k-point for the optics, 88 empty bands) and 13 min (160 empty bands) on 16 vCPUs (AMD EPYC).", "Together these used 4.1 vCPU-hours."]}}